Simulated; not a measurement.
{"film": "amorphous Ga–Zn oxide (Ga:Zn = 2:1)", "defect": "one added H", "method": "Plane-wave PAW DFT in VASP 6.6.1, with the potentials In_d, Ga_d_GW, Zn, O and H, at 450 eV, in a periodic amorphous cell of about 72 metal atoms, made self-consistent at the one k-point (¼, ¼, ¼). Each run begins with a rough one in PBEsol, which in a charged cell gives a BRMIX warning, as it starts from neutral atoms. Every run is a single point at a structure that r²SCAN relaxed in our DFT code, in a cell that a learned potential had quenched. A defect's structure is a minimum from a search about one site. It needn't be the lowest there, nor its charge the stable one. The cell has one defect for about 100 O, and a uniform background cancels any charge. Its O are matched to the perfect film's by the least movement, which also names any vacant site, and a distance from the defect is from the nearest of that site and its H. r²SCAN and LAK are meta-GGAs, and HSE06 is a screened hybrid. A shift is a core electron's binding energy, as XPS sees it, less its element's mean in the perfect cell. An initial-state shift has no hole, and is that of the depth of r²SCAN's 1s level, for the metals too. A shift with the hole comes from the cost in total energy of taking an electron from one atom's O 1s, In 3d, Ga 2p or Zn 2p shell and out of the cell, while the valence electrons relax, without spin, and the atoms and the other core electrons are held. That cost less the 1s level's depth is set against its mean over eight O, or two atoms of that metal, drawn at random from the perfect cell, and the difference is added to the initial-state shift. A defect's cell is aligned with the perfect one on the levels of the half of the atoms that lie furthest from the defect. The atoms described are any hydroxyl's O, the nearest metal to any H on metal and, where electrons are trapped, the nearby metal or pair of metals whose spheres gain most s electrons in r²SCAN. Beside an H, those must also match the metals that hold the electrons in our DFT code. If that leaves no O or no metal, the most changed one is added, which is that within 4 Å whose 1s level the defect moves most, up or down. In, Ga and Zn count as bonded to O within 2.65, 2.35 and 2.5 Å, and to H within 2.45, 2.2 and 2.25, and H to O within 1.3.", "film's_making": "The film is modelled by 8 cubic, periodic and stoichiometric cells of 168 atoms, with no surface and no hydrogen of their own. A learned potential cooled each from a melt, at 10 K/ps from 1,900 to 700 K, at no pressure. r²SCAN relaxed the cells to zero pressure, though a cube keeps a shear stress of about 1 GPa, and aged them: it put a vacancy (neutral, and +2) or a proton at each O, or a hydride beside each metal atom, relaxed, undid that and relaxed again, and kept any form that was over 0.04 eV lower with no O–O or metal–metal bond. A wider search can still find lower ones. A sputtered or ALD film isn't made so, and its structure may differ.", "known_errors": "An initial-state shift can have the wrong sign beside a defect: in our first 450 or so defects, r²SCAN's hole added 0.4 to 1.0 eV at a hydroxyl, and took 0.3 to 1.0 eV from a metal with trapped electrons, 0.2 ± 0.1 from a hydride's metal and 0.1 ± 0.2 from an O beside a vacancy. Beside a charged defect that was alone, with no free carriers, the shifts would be roughly 0.2 eV higher for each positive charge and lower for each negative one, which can be 100% of them, and that isn't added. The few drawn atoms leave the zero of the shifts with a hole unsure by about 0.04 eV, or 8% of a shift of 0.5 eV. In five defects' cells, a cutoff of 600 eV or four k-points moved r²SCAN's shifts by at most 0.01 eV, or 2% of their mean size. Between gases, such shifts were within about 5% of those of PySCF with all electrons, though each metal had only two or three gases. No larger cell was tried, and no second code has repeated a film.", "lab_check": "Against hydroxyls' measured O 1s shifts in eight crystalline hydroxides and oxyhydroxides, r²SCAN's were 14% (0.16 eV) off on average, mostly too small, which passes our bar of 25%. LAK's and HSE06's were 12% off. In amorphous InGaZnO₄, ZnGa₂O₄ and ZnAl₂O₄, seven separations of O 1s from a metal's line, less the same in that metal's own oxide, were 92% (0.23 eV) off in r²SCAN, which misses that bar, though the sources themselves scatter by 0.1 to 0.3 eV. The shifts of metal–metal bonds in GaSe and InSe had the right sign and were 33% too small, but are too few for a test. No shift at a vacancy or a hydride was checked.", "series": "XPS shifts: added H atoms in amorphous Ga–Zn oxide (Ga:Zn = 2:1)", "cell": {"name": "cell 5, site 164", "atoms_with_no_defect": "Ga48 Zn24 O96", "side_Å": 12.79, "film's_density_g/cm³": 5.08}, "charge": "+1", "hydrogen_is": "a hydroxyl", "atoms_within_4_Å_of_the_defect_or_described_below,_by_their_numbers_in_this_cell,_xyz_in_Å": "H 168: 0.00 0.00 0.00; O 125: -0.40 0.00 0.88; O 130: 1.09 -0.85 -1.55; Ga 44: -1.54 -1.54 1.19; O 76: 0.62 2.16 -1.23; Ga 35: -0.60 1.53 1.96; O 85: 2.54 0.71 0.66; O 93: -0.72 -2.64 -0.12; Ga 15: 2.60 -0.77 -0.44; Zn 67: 1.21 0.77 -2.55; Ga 43: 1.76 2.33 0.21; O 162: -2.26 1.31 -1.38; Ga 46: 0.38 -2.58 -1.62; O 164: 2.15 -2.02 0.85; O 77: 0.73 2.75 1.67; O 102: -2.17 2.19 1.32; Ga 36: -1.09 2.82 -1.45; O 155: -3.17 -0.61 0.94; Ga 14: -3.24 1.10 0.24; O 136: -0.57 -2.05 2.76; Zn 70: 0.66 -3.26 1.44; Zn 52: 2.82 0.08 2.46; O 138: -0.57 0.80 3.63; Ga 23: -2.42 0.50 -3.06; O 123: 3.21 0.92 -2.13", "about_this_form": ["The film doesn't go back once this defect is undone, so its changes include a lasting rearrangement."], "atoms": [{"line": "O 1s of atom 125", "is": "a hydroxyl's O", "neighbours_(and_how_many_O_each_metal_has)": "Ga at 1.88 Å (4 O), Ga at 1.93 Å (5 O); H at 0.973 Å", "from_the_defect_Å": 0.97, "in_the_perfect_film": "Ga at 1.86 Å (4 O), Ga at 1.87 Å (4 O), Ga at 1.89 Å (5 O)", "moved_from_there_Å": 0.1, "initial-state_shift_in_r²SCAN_eV": 0.88, "of_which_the_change_from_the_perfect_film_eV": 0.78, "shift_with_the_hole_eV": {"r²SCAN": 1.61, "LAK": 1.76, "HSE06": 1.63}}, {"line": "Zn 2p of atom 52", "is": "the most changed metal within 4 Å", "neighbours": "O at 1.93, 1.93, 2.05 and 2.25 Å; nearest metal Ga at 3.03 Å", "from_the_defect_Å": 3.75, "in_the_perfect_film": "O at 1.99, 2.07, 2.07, 2.12 and 2.20 Å; nearest metal Ga at 2.82 Å", "moved_from_there_Å": 0.43, "initial-state_shift_in_r²SCAN_eV": 0.29, "of_which_the_change_from_the_perfect_film_eV": 0.42, "shift_with_the_hole_eV": {"r²SCAN": 0.28, "LAK": 0.34, "HSE06": 0.29}}], "other_atoms_within_4_Å": {"columns": "the atom (and its neighbours), its distance from the defect in Å, its initial-state shift in r²SCAN, and the change in that from the perfect film, in eV", "rows": ["O 130 (Ga2Zn) 2.07 0.22 0.19", "Ga 44 (5 O) 2.48 0.18 0.08", "O 76 (Ga2Zn) 2.56 0.33 0.12", "Ga 35 (4 O) 2.56 0.16 0.19", "O 85 (Ga2Zn) 2.72 0.01 0.11", "O 93 (Ga2Zn2) 2.74 0.01 0.03", "Ga 15 (4 O) 2.75 -0.06 0.13", "Zn 67 (4 O) 2.93 0.19 0.16", "Ga 43 (4 O) 2.93 0.29 0.07", "O 162 (Ga3) 2.95 0.65 0.26", "Ga 46 (4 O) 3.07 -0.15 0.05", "O 164 (Ga2Zn) 3.07 -0.24 -0.17", "O 77 (Ga2Zn) 3.30 0.28 0.12", "O 102 (Ga2Zn) 3.35 0.04 0.25", "Ga 36 (4 O) 3.35 0.11 0.16", "O 155 (Ga3) 3.36 0.30 0.31", "Ga 14 (4 O, was 5 O) 3.43 0.30 0.23", "O 136 (Ga3Zn) 3.48 0.17 -0.08", "Zn 70 (5 O) 3.62 0.18 -0.01", "O 138 (Ga2Zn) 3.76 0.27 0.15", "Ga 23 (4 O) 3.94 0.49 0.14", "O 123 (Ga2Zn) 3.96 0.12 0.30"]}, "initial-state_shifts_in_r²SCAN_of_the_cell's_95_O_other_than_a_hydroxyl's": {"mean_change_from_the_perfect_film_of_the_12_within_4_Å_eV": 0.13, "greatest_eV": {"here": 0.92, "at_the_same_sites_in_the_perfect_film": 0.9}, "number_over_+0.8_eV": {"here": 1, "at_the_same_sites_in_the_perfect_film": 1}}, "rough_addition_to_the_shifts_beside_the_defect_if_it_were_alone,_with_no_background_or_free_carriers,_as_a_point_charge_in_the_film's_calculated_static_permittivity_eV": 0.25, "mean_seconds_for_one_hole_on_16_vCPUs,_with_the_last_two_starting_from_r²SCAN's_orbitals": {"the start in PBEsol": 194, "r²SCAN": 234, "LAK": 262, "HSE06": 2336}, "run_times": ["r²SCAN ground state, with core levels and field gradients, in VASP, 2 runs (168 to 169 atoms): 623 to 681 s each on 16 vCPUs (AMD EPYC).", "single points with a core hole in r²SCAN, then LAK, then HSE06, in VASP, 2 runs (169 atoms): 2,953 to 3,105 s each on 16 vCPUs (AMD EPYC).", "LAK ground state, with core levels and field gradients, in VASP (169 atoms): 894 s on 16 vCPUs (Intel Xeon).", "HSE06 ground state, with core levels and field gradients, in VASP (169 atoms): 4,555 s on 16 vCPUs (AMD EPYC)."]}